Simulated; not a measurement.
{"formula": "VIr5", "space_group": "Cmmm", "property": "optical response and colour of a metal", "method": {"name": "r²SCAN", "program": "dft", "known_error": "In our tests on 21 metals, its reflectance near 633 nm missed the measured one by 4 percentage points in the median, but by 19 to 28 in copper, TiN and AuAl₂, and in an earlier test by 38 in VN."}, "notes": ["The spectrum is that of independent particles, without local fields or spin–orbit coupling. The free electrons' damping isn't calculated, but taken as 0.1 eV. The transitions between bands are smeared by 0.1 eV, and their lifetimes, which would smooth peaks and dips, are left out.", "A reflectance is a flat surface's at normal incidence, and the colour is that of its mirror reflection in daylight. They and ε are means over polarisations. The film is free-standing and has that mean ε, and the sunlight is AM1.5G. The sphere is far smaller than the wavelength, and a value for a range is a mean over photon energy.", "The lowest plasmon is taken as the first energy at which ε₁ rises through zero with an ε₂ under 2, or under 5 if that zero is sharp."], "structure": {"cell": {"a": 3.823, "b": 11.431, "c": 3.832}, "sites": [["V", "2a", 0, 0, 0], ["Ir", "2c", 0.5, 0, 0.5], ["Ir", "4i", 0, 0.3389, 0], ["Ir", "4j", 0, 0.1646, 0.5]], "relaxed_in": "r²SCAN", "starting_structure": "a calculated one from the Alexandria database"}, "values": {"unscreened_plasma_energy_of_free_electrons_eV": 5.88, "least_unscreened_plasma_energy_over_polarisations_eV": 4.58, "polarisation_of_plasmon_and_onset": "along c", "lowest_plasmon_eV": null, "interband_onset_eV": null, "reflectance_percent": {"450 nm": 71, "550 nm": 70, "633 nm": 71, "650 nm": 71}, "permittivity_at_633_nm": {"ε1": -13, "ε2": 44}, "interband_ε2": {"0.5 eV": 150, "0.75 eV": 119, "1 eV": 83, "1.25 eV": 72, "1.5 eV": 54, "2 eV": 43, "3 eV": 25, "5 eV": 9.1}, "plasmonic_quality_−ε1/ε2_at_633_nm": 0.29, "colour_CIELAB": {"L*": 87, "a*": 1, "b*": -1, "C*": 1}, "sunlight_absorbed_by_an_opaque_piece_percent": 26, "daylight_through_a_10_nm_film_percent": 8, "width_of_hyperbolic_range_eV": 0.0, "absorption_of_a_small_sphere_in_water_um2_per_um3": {"400 to 700 nm": 6.8, "700 to 1350 nm": 2.2}, "mean_interband_ε2_from_800_to_2500_nm": 91}, "ground_state": {"method": "r²SCAN", "program": "dft", "energy_above_hull_meV_per_atom": 15, "magnetic_order": "none"}, "notes_on_the_results": {"notes": ["The DFT code found the electrons' ground state again for the spectrum, with its own PAW datasets, at the structure that an earlier build had relaxed. The spectrum's ε₁ includes, at each photon energy, the part from the empty bands above those that are summed, and from the atoms' cores where their datasets allow that.", "The free electrons' plasma energy is 5.88 eV (6.1 along a, 4.6 along b and 6.7 along c). The plasmon is given for light polarised along c, where the crystal conducts best. That polarisation's ε₁ first rises through zero at 8.54 eV, but with an ε₂ of 3.3 that is too damped to count as a plasmon. With such a loss a zero counts only if its width is under a fifth of its energy, and this one's width is 2.55 eV. That polarisation has no plasmon up to 24 eV.", "For light polarised along c, the ε₂ of the transitions between bands is already over 1 at 0.3 eV, the lowest energy that is looked at, so no onset is given.", "The absorption of a small sphere of it in water has no strong, clear peak between 0.5 and 5 eV, but rises to 44 μm² per μm³ by 5 eV. The sphere's plasmon needs ε₁ near −3.5 and a small ε₂.", "From 0.49 eV to 0.76 eV, ε₁ is negative for one polarisation and positive for another. But to count as hyperbolic it has to be larger in size than ε₂ in both, and no such range is 0.05 eV wide. Within that stretch it comes nearest at 0.66 eV, where ε is −62 + 123i along a, 13 + 165i along b and −73 + 118i along c."]}, "run_times": {"this_property": ["r²SCAN single point with independent-particle optics (6 atoms, 672 k-points, 58 empty bands, k·p interpolation between 336 of the k-points): 25 s on 16 vCPUs (Intel Xeon)."]}}